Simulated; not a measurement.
{"formula": "C14H10O4N2", "space_group": "P-1", "property": "band gap under pressure", "method": {"name": "r²SCAN+rVV10, from cells of slightly less and more volume with the shape and atoms relaxed, at 0 K", "program": "dft", "known_error": "In our tests of r²SCAN on nine mostly stiff crystals without moments, the gap's dE/d ln V was on average 1.0 eV from the measured one and its dE/dP 7 meV per GPa, though a soft crystal's error per GPa can be many times that."}, "notes": ["Its molecules, chains or layers are only weakly bound to one another, so the modulus, and any slope per GPa, is rough."], "caution": "Some of these results are doubtful; see the notes after them.", "values": {"gap_slope_with_pressure_meV_per_GPa": -28.9, "gap_slope_with_log_volume_eV": 0.42, "least_direct_gap_slope_with_log_volume_eV": 0.06, "hydrostatic_bulk_modulus_GPa": 14.5}, "structure": {"cell": {"a": 3.623, "b": 6.133, "c": 12.697, "alpha": 79, "beta": 88.36, "gamma": 86.21}, "sites": [["C", "2i", 0.0492, 0.4522, 0.2315], ["C", "2i", 0.0986, 0.5626, 0.1258], ["C", "2i", 0.1326, 0.5537, 0.3155], ["C", "2i", 0.238, 0.7751, 0.104], ["C", "2i", 0.2725, 0.7645, 0.2941], ["C", "2i", 0.3259, 0.8746, 0.1879], ["C", "2i", 0.3712, 0.8714, 0.3831], ["H", "2i", 0.061, 0.711, 0.7538], ["H", "2i", 0.0932, 0.4701, 0.3977], ["H", "2i", 0.2771, 0.8565, 0.0213], ["H", "2i", 0.3567, 0.8467, 0.5365], ["H", "2i", 0.4373, 0.0377, 0.1728], ["O", "2i", 0.2724, 0.7672, 0.479], ["O", "2i", 0.4643, 0.9548, 0.632], ["N", "2i", -0.0011, 0.5555, 0.9529]], "relaxed_in": "r²SCAN+rVV10", "starting_structure": "a measured one from the Crystallography Open Database"}, "ground_state": {"method": "r²SCAN+rVV10", "program": "dft", "energy_above_hull_meV_per_atom": 247, "band_gap_eV": 1.76, "magnetic_order": "none"}, "notes_on_the_results": {"notes": ["With 2% less and more volume (steps of 0.02 in ln V), and the shape and atoms relaxed, the pressure changes by +0.32 and −0.26 GPa, which is a bulk modulus of 14.5 GPa. Each 1% of volume changes a by 0.48%, b by 0.40% and c by 0.07%, and the angles too.", "The r²SCAN+rVV10 gap changes by −8 meV when squeezed and by +8 meV when stretched, so dE/d ln V is 0.42 eV and dE/dP is −28.9 meV per GPa.", "The least direct gap changes by −1 meV when squeezed and by +1 meV when stretched, so its dE/d ln V is 0.06 eV and its dE/dP is −3.9 meV per GPa.", "A slope of under 1 eV in the volume is within the method's error, so even its sign is unsure.", "The remaining notes are on the crystal's structure and ground state.", "Its volume ends 7% smaller than in the measured structure from which it began. The calculation leaves out thermal and zero-point expansion.", "In our tests on crystals of molecules, so narrow a gap in r²SCAN+rVV10 was typically 25 to 40% narrower than HSE06's, which may itself be too narrow."]}, "run_times": {"this_property": ["r²SCAN+rVV10 relaxation in a fixed cell, 11 runs (30 atoms, 160 k-points): from 7 s (1 step) to 55 s (8 steps) on 16 vCPUs, summing to 5.4 min.", "r²SCAN+rVV10 single point with band energies, 3 runs (30 atoms, bands at 64 k-points): from 5 s to 13 s (both of those: 40 k-points) on 16 vCPUs, summing to 26 s.", "Together these used 94 vCPU-minutes."]}}